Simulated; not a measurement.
{"formula": "Fe2SbTe3", "space_group": "Pm", "property": "Bader charges", "method": {"name": "r²SCAN, with Bader's analysis of the density", "program": "our DFT code", "known_error": "In our tests on over 100 crystals, our DFT code's and VASP's mean charges of an element differed by 0.01 e in the median, and by about 0.3 e at most, in perchlorates, where our DFT code's match a calculation with all the electrons."}, "notes": ["Sites are numbered by element in the order of the structure's list, and are given only where an element's atoms differ by 0.05 e or more.", "A Bader charge is not an oxidation state: in a salt it's usually smaller, and in an alloy it also counts how the atoms share the space.", "Our own script averages the atoms' charges, and gives any maximum of the density on a bond between two like atoms of a non-metal or metalloid to those atoms.", "Electrons between the atoms, as in an electride, count as an atom's unless the density has a maximum there.", "The values leave out spin–orbit coupling.", "The remaining notes are on the crystal's structure and ground state.", "r²SCAN can give a metal moments that are too large, or that the real one lacks, and can choose the wrong order."], "caution": "The crystal's structure or ground state is in some doubt; see the notes after the results.", "values": {"mean_charges_e": {"Fe": 0.23, "Sb": 0.12, "Te": -0.19}, "charges_of_unlike_sites_e": {"Te1": -0.27, "Te2": -0.16, "Te3": -0.15}, "mean_basin_volumes_Å3": {"Fe": 12.5, "Sb": 24.6, "Te": 26.3}}, "structure": {"cell": {"a": 5.342, "b": 3.8, "c": 6.322, "beta": 90.85}, "sites": [["Fe", "1a", 0, 0, 0], ["Fe", "1b", 0.4972, 0.5, 0.5024], ["Sb", "1a", 0.783, 0, 0.3543], ["Te", "1a", 0.2053, 0, 0.6394], ["Te", "1b", 0.2756, 0.5, 0.139], ["Te", "1b", 0.7204, 0.5, 0.8642]], "relaxed_in": "r²SCAN", "starting_structure": "a calculated one from the Materials Project"}, "ground_state": {"method": "r²SCAN", "program": "our DFT code", "energy_above_hull_meV_per_atom": 96, "magnetic_order": "antiferromagnetic", "kind_of_order_is_decided_in_this_method": false}, "notes_on_the_results": {"notes": ["The remaining notes are on the crystal's structure and ground state.", "The magnetic order is undecided, since the lowest states are too close to rank with confidence."]}, "run_times": {"this_property": ["Our DFT code, r²SCAN single point with Bader charges (12 atoms, 336 k-points, spin-polarised): 2.3 min on 16 vCPUs (AMD EPYC)."]}}